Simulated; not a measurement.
{"formula": "Mg3CuAu12", "space_group": "P4/mmm", "property": "plasma frequency and Fermi velocity", "method": {"name": "r²SCAN", "program": "The DFT code and BoltzTraP2 26.3.1", "known_error": "In our tests on 28 metals, its plasma frequencies missed the measured ones by 13% in the median and were mostly too high, most of all in the magnets Fe and FeSn, at 1.7 and 2.6 times the measured."}, "notes": ["BoltzTraP2 interpolated the bands from 1248 irreducible k-points. The sums over the Fermi surface are at 300 K, without spin–orbit coupling. The plasma frequency is Drude's, unscreened. All electrons are taken to have one mean free path λ, which isn't calculated. Correlations that make electrons heavier are left out."], "structure": {"cell": {"a": 4.101, "c": 16.163}, "sites": [["Mg", "1a", 0, 0, 0], ["Mg", "2g", 0, 0, 0.2542], ["Cu", "1b", 0, 0, 0.5], ["Au", "1c", 0.5, 0.5, 0], ["Au", "1d", 0.5, 0.5, 0.5], ["Au", "2h", 0.5, 0.5, 0.2533], ["Au", "4i", 0, 0.5, 0.1268], ["Au", "4i", 0, 0.5, 0.3794]], "relaxed_in": "r²SCAN", "starting_structure": "a calculated one from the Alexandria database"}, "values": {"plasma_frequency_eV": 7.23, "rms_fermi_velocity_1e5_m_per_s": 10.8, "resistivity_times_mean_free_path_1e-16_ohm_m2": 10.5, "lowest_plasma_frequency_eV": 7.12, "highest_plasma_frequency_eV": 7.29, "resistivity_times_mean_free_path_along_best_axis_1e-16_ohm_m2": 10.4, "resistivity_times_mean_free_path_along_worst_axis_1e-16_ohm_m2": 10.9}, "ground_state": {"method": "r²SCAN", "program": "dft", "energy_above_hull_meV_per_atom": 20, "magnetic_order": "none"}, "notes_on_the_results": {"notes": ["The plasma frequency is 7.29 eV in the ab plane and 7.12 along c, with a root mean square of 7.23. On their own k-mesh, these sums have 0.29 states per eV and atom at the Fermi level.", "The resistivity times λ is 10.4 × 10⁻¹⁶ Ω m² in the ab plane and 10.9 along c, with a harmonic mean of 10.5."]}, "run_times": {"this_property": ["r²SCAN single point with band energies, 10 runs (16 atoms, 196 k-points): from 15 s (bands at 40 k-points) to 78 s (bands at 525 k-points) on 16 vCPUs (Intel Xeon), summing to 8.8 min.", "BoltzTraP2, band interpolation and Boltzmann transport, 5 runs (16 atoms, 10 bands): from 13 s (40 irreducible k-points) to 18 s (1,248 irreducible k-points) on 4 vCPUs (AMD EPYC), summing to 70 s.", "Together these used 2.4 vCPU-hours."]}}